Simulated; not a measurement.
{"formula": "Ag2Fe(BO3)2", "space_group": "P-1", "property": "Bader charges", "method": {"name": "r²SCAN+U (U = 2.5 eV on Fe), with Bader's analysis of the density", "program": "our DFT code", "known_error": "In our tests on over 100 crystals, our DFT code's and VASP's mean charges of an element differed by 0.01 e in the median, and by about 0.3 e at most, in perchlorates, where our DFT code's match a calculation with all the electrons."}, "notes": ["Sites are numbered by element in the order of the structure's list, and are given only where an element's atoms differ by 0.05 e or more.", "A Bader charge is not an oxidation state: in a salt it's usually smaller, and in an alloy it also counts how the atoms share the space.", "Our own script averages the atoms' charges, and gives any maximum of the density on a bond between two like atoms of a non-metal or metalloid to those atoms.", "Electrons between the atoms, as in an electride, count as an atom's unless the density has a maximum there.", "The remaining notes are on the crystal's structure and ground state.", "r²SCAN+U can choose the wrong magnetic order, or give one to a crystal that really has none."], "caution": "The crystal's structure or ground state is in some doubt; see the notes after the results.", "structure": {"cell": {"a": 4.932, "b": 4.993, "c": 5.993, "alpha": 87.17, "beta": 68.37, "gamma": 60.77}, "sites": [["Ag", "2i", 0.4159, 0.7672, 0.4117], ["Fe", "1a", 0, 0, 0], ["B", "2i", 0.223, 0.3821, 0.211], ["O", "2i", 0.0028, 0.6888, 0.8046], ["O", "2i", 0.1675, 0.6805, 0.2107], ["O", "2i", 0.4918, 0.8471, 0.7545]], "relaxed_in": "r²SCAN+U (U = 2.5 eV on Fe)", "starting_structure": "a calculated one from the Open Quantum Materials Database"}, "values": {"mean_charges_e": {"Ag": 0.85, "Fe": 2.02, "B": 2.41, "O": -1.42}, "charges_of_unlike_sites_e": {"O1": -1.46, "O2": -1.41, "O3": -1.4}, "mean_basin_volumes_Å3": {"Ag": 15.8, "Fe": 7.5, "B": 1.6, "O": 12.7}}, "ground_state": {"method": "r²SCAN+U", "program": "our DFT code", "energy_above_hull_meV_per_atom": 69, "magnetic_order": "antiferromagnetic"}, "notes_on_the_results": {"notes": ["The remaining notes are on the crystal's structure and ground state.", "The crystal's relaxation began in space group C2/m with 11 atoms in the primitive cell, and didn't keep that symmetry.", "Against the structure on which the magnetic orders were first compared, the lowest one's relaxation strains the crystal by up to 5.9% and shifts atoms by up to 0.54 Å.", "The crystal comes out as a metal with its U, which suits insulators: a U favours moments, and an order of charges or orbitals that would open a gap can be missed."]}, "run_times": {"this_property": ["Our DFT code, r²SCAN+U single point with Bader charges (22 atoms, 400 k-points, spin-polarised): 84 s on 16 vCPUs (AMD EPYC)."]}}